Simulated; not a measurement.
{"formula": "Si3N4", "space_group": "P31c", "property": "point defect", "of": {"defect": "B on N's site", "site": ["N", "2a", 0, 0, 0.2927]}, "method": {"name": "HSE06 supercell at one k-point, with the atoms relaxed from where r²SCAN left them after a search in PBEsol, and corrected for its size, with r²SCAN's changes of energy in a larger supercell of 168 atoms", "program": "VASP 6.6.1, with our DFT code for the band gap and the permittivities, and pydefect 0.10.1 for the correction", "known_error": "This sort of defect wasn't checked systematically, but donors' levels deeper than 0.1 eV were 0.3 eV from measured ones on average, and anion vacancies' 0.5 eV; those tests had no larger supercell and no relaxation in the hybrid. This method failed a later check on impurities of many sorts, though it would have passed without the cases in Ge. It missed 11 of 52 measured levels, and we allowed at most a fifth. With each missed one put at a band edge, it was off by 17% of the gap on average, and a guess of mid-gap by 24%. That leaves out 54 more, which it hadn't settled or hadn't been run for. Of the 33 in hosts other than Ge it missed 2, and was off by 9%, against that guess's 24%."}, "notes": ["Only the nearest neighbours are listed, so longer bonds may be left out. An element's sites are numbered in the order in which the structure lists them.", "The remaining notes are on the crystal's structure and ground state.", "The gap in r²SCAN is typically 20 to 30% too narrow, by our tests."], "caution": "Some of these results are doubtful; see the notes after them.", "structure": {"cell": {"a": 7.752, "c": 5.62}, "sites": [["Si", "6c", 0.082, 0.5125, 0], ["Si", "6c", 0.0863, 0.8329, 0.2921], ["N", "2a", 0, 0, 0.2927], ["N", "2b", "1/3", "2/3", 0.9444], ["N", "6c", 0.0034, 0.6852, 0.0386], ["N", "6c", 0.0455, 0.3902, 0.2727]], "relaxed_in": "r²SCAN", "starting_structure": "a calculated one from the Materials Project"}, "values": {"host_band_gap_eV": 6.13, "stable_charges": [1, 0, -1, -2], "transition_levels": [{"charges": "+1/0", "above_valence_band_eV": 0.53, "below_conduction_band_eV": 5.6}, {"charges": "0/-1", "above_valence_band_eV": 4.03, "below_conduction_band_eV": 2.1}, {"charges": "-1/-2", "above_valence_band_eV": 4.88, "below_conduction_band_eV": 1.26}], "capture_of_a_carrier": {"charge_before": -1, "captures": "hole", "zero_phonon_line_eV": 4.03, "relaxation_energy_eV": 1.36, "mean_phonon_energy_meV": 67, "huang_rhys_factor": 20.4, "classical_barrier_to_nonradiative_capture_eV": 1.3, "emission_peak_if_radiative_eV": 2.67, "emission_width_at_300_K_eV": 0.77}}, "ground_state": {"method": "r²SCAN", "program": "our DFT code", "energy_above_hull_meV_per_atom": 0, "magnetic_order": "none"}, "notes_on_the_results": {"notes": ["Charges from +2 to −2 were calculated, in a supercell of 84 atoms whose images lie 9.6 Å apart. There, at one mean-value k-point, away from Γ, VASP relaxed 144 defect structures with PBEsol, and then, with r²SCAN, the best at each charge that the defect held. A relaxation stops, often at its first step in the second functional, once it is predicted to gain under 4 meV more in the first or 8 meV in the second, and that gain is counted. One that runs out of steps may have up to 50 meV left. The size correction (after Kumagai and Oba) uses a static permittivity of 7.6 to 7.8 by axis. Each of three sites of N had its own search through the charges. The numbers here are for the site N1, on which the defect costs least in r²SCAN, to within 0.05 eV, at a charge of 0. Of the four sites that N has, only three were calculated.", "VASP then relaxed the perfect cell and five of the defect's structures in HSE06, on the same lattice. The perfect cell's atoms moved by up to 0.01 Å, which gained 0.00 eV, and the defect's structures were given the same moves beforehand. The valence-band top is the perfect cell's highest level, moved by r²SCAN's step from its k-point to the true top, and the gap of 6.1 eV is HSE06's by our DFT code.", "With r²SCAN, VASP also relaxed the states that are stable or nearly so in a larger supercell, of 168 atoms whose images lie 13.4 Å apart, and corrected them likewise. That changed their energies by +0.08 eV at +2, +0.11 eV at +1, +0.12 eV at 0, +0.03 eV at −1 and +0.04 eV at −2. HSE06 wasn't run in that cell, and its energies at those charges are given the same changes.", "As the Fermi level rises through the gap, the defect's charge goes from +1 to 0, then −1, then −2. (+1/0) lies 0.53 eV above the valence-band top and 5.60 eV below the conduction-band bottom. (0/−1) lies 4.03 eV above the valence-band top and 2.10 eV below the conduction-band bottom. (−1/−2) lies 4.88 eV above the valence-band top and 1.26 eV below the conduction-band bottom.", "Counting from the valence-band top, the study from r²SCAN's energies, in the same gap, has (+2/+1) at 0.11 eV; (+1/0) at 0.74 eV; (0/−1) at 3.91 eV; (−1/−2) at 5.02 eV.", "At a charge of −2, it has 3 Si at 1.78 Å, where N had 3 Si at 1.73 Å. At a charge of −1, with one unpaired electron and 61% of the atoms' spin on one B, it has 3 Si at 1.84 Å, where N had 3 Si at 1.73 Å. At a charge of 0, it has 1 N at 1.73 Å and 3 Si at 1.93 Å, where N had 3 Si at 1.73 Å, and lies 0.6 Å off the site. At a charge of +1, with one unpaired electron and 36% of the atoms' spin on one B, it has 1 N at 1.64 Å and 1 Si at 1.95 Å, where N had 3 Si at 1.73 Å (of which 2 Si are now 2.00 to 2.05 Å away), and lies 0.7 Å off the site.", "The defect's own relaxation in HSE06 gained 0.02 eV at +2, 0.01 eV at +1, 0.00 eV at 0, 0.00 eV at −1 and 0.01 eV at −2.", "At a charge of −1 the defect can capture a hole from the valence-band top, which frees 4.03 eV. The atoms then move, by 2.8 amu^½ Å in mass-weighted distance, and give 1.36 eV to phonons, so the emission peaks at 2.67 eV. Of that relaxation, 0.23 eV is the correction for the cell's size, mostly for the ions' polarisation beyond it. The motion and its forces are only those within the cell. By the forces that set off that motion, the phonons' mean energy is 67 meV, and so the Huang–Rhys factor is 20. That makes the band 0.71 eV wide at half its height in the cold, and 0.77 eV at 300 K. The two states' parabolas cross 1.3 eV up, which is the classical barrier to capture without light. Any error in HSE06's gap passes into these energies. Stiff modes rule the phonons' mean energy, so the Huang–Rhys factor is a lower bound. In our one test, HSE06 put the emission of C in GaN 0.6 eV too low.", "The levels on the other sites are only for information, and are from r²SCAN's energies in the first supercell, counted from HSE06's valence-band top. On N3 it costs 1.32 eV more in mid-gap, and has (+4/0) at 0.86 eV; (0/−1) at 2.75 eV; (−1/−2) at 4.33 eV. On N4 it costs 1.05 eV more in mid-gap, and has (+4/+2) at 0.59 eV; (+2/+1) at 0.60 eV; (+1/0) at 0.61 eV; (0/−1) at 2.81 eV; (−1/−2) at 4.64 eV.", "HSE06 often makes so wide a gap too narrow, by a few tenths of an eV or, in the widest, by over 2 eV, so levels may lie further from one edge or both than is given, and one just inside the true gap may be missed.", "Another form of this crystal is 3 meV per atom lower, so this one may be unstable to a distortion that this supercell can't hold.", "The functionals r²SCAN, HSE06 and DD-RSH-CAM agree that this defect can turn positive (a donor level) or negative (an acceptor level), but not on its charges: in r²SCAN and DD-RSH-CAM it is stable at a charge of +2, +1, 0, −1 and −2; in HSE06 at +1, 0, −1 and −2. A level counts here however deep it is, and needn't dope the crystal. Of the levels that can be compared, (+1/0) differs most: r²SCAN, HSE06 and DD-RSH-CAM put it 12%, 9% and 16% of the way up their gaps, and differ by 7% of the gap. These results aren't independent: each hybrid starts from r²SCAN's structures and spins and tries no other charge, and r²SCAN takes HSE06's band edges."]}, "run_times": {"this_property": ["Our DFT code, r²SCAN single point (28 atoms, 36 k-points): 8 s on 4 vCPUs (AMD EPYC).", "Our DFT code, HSE06 single point with band energies (28 atoms, 24 k-points, bands at 1 k-point): 51 s on 16 vCPUs (AMD EPYC).", "Our DFT code, r²SCAN single point with band energies (28 atoms, 80 k-points, bands at 4 k-points): 10 s on 4 vCPUs (AMD EPYC).", "Our DFT code, r²SCAN DFPT Γ-point phonons, permittivity and Born charges with their ground state (28 atoms, 36 k-points, further k-points of its own for the field's response): 52 s on 16 vCPUs (AMD EPYC).", "pydefect, finite-size charge corrections, 131 runs: 1 to 4 s each on 4 vCPUs (AMD EPYC), summing to 5.3 min.", "Its runs, timed or not, include those on the perfect crystal, and the semilocal search for the defect's structures."]}}